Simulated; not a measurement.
{"formula": "KRhCdH6", "space_group": "P312", "property": "effective masses", "method": {"name": "r²SCAN without spin–orbit coupling or phonons, as the bare bands' conductivity masses, averaged over each edge's carriers at 300 K", "program": "The DFT code and BoltzTraP2 26.3.1", "known_error": "We have no test on the edges of a gap that may lie between d levels, whose masses depend strongly on the functional."}, "notes": ["A carrier's mass is the harmonic mean over directions.", "The distance to the next band is the least at one k-point, among the states within 0.1 eV of the edge.", "Coordinates of k are in the reciprocal axes of the conventional cell.", "The remaining notes are on the crystal's structure and ground state.", "The gap in r²SCAN is typically 20 to 30% too narrow, by our tests."], "values": {"electron_mass_mₑ": 0.88, "electron_masses_by_direction_mₑ": {"in the ab plane": 0.89, "along c": 0.86}, "electron_density_of_states_mass_mₑ": 1.4, "effective_density_of_conduction_states_at_300_K_per_cm3": 4.1e+19, "conduction_bottom_at": "near k = (0.33, 0.33, 0.42)", "distance_to_the_next_conduction_band_eV": 1.67, "hole_mass_mₑ": 1.0, "hole_masses_by_direction_mₑ": {"in the ab plane": 0.74, "along c": 3.4}, "hole_density_of_states_mass_mₑ": 1.7, "effective_density_of_valence_states_at_300_K_per_cm3": 5.6e+19, "valence_top_at": "near k = (0, 0, 0.37)", "distance_to_the_next_valence_band_eV": 0.0}, "structure": {"cell": {"a": 4.881, "c": 5.711}, "sites": [["K", "1a", 0, 0, 0], ["Rh", "1d", "1/3", "2/3", 0.5], ["Cd", "1f", "2/3", "1/3", 0.5], ["H", "6l", 0.0697, 0.3983, 0.3211]], "relaxed_in": "r²SCAN", "starting_structure": "a calculated one from the Alexandria database"}, "ground_state": {"method": "r²SCAN", "program": "dft", "energy_above_hull_meV_per_atom": 0, "magnetic_order": "none"}, "run_times": {"this_property": ["r²SCAN single point with band energies, 4 runs (9 atoms, 81 k-points): from 8 s (bands at 2 k-points) to 14 s (bands at 192 k-points) on 4 vCPUs (Intel Xeon), summing to 50 s.", "r²SCAN single point with band energies, 2 runs (9 atoms, 81 k-points, bands at 320 k-points): 7 to 8 s each on 16 vCPUs (Intel Xeon).", "BoltzTraP2, band interpolation and Boltzmann transport (9 atoms, 3 bands, 441 irreducible k-points): 12 s on 4 vCPUs (AMD EPYC).", "Together these used 8.1 vCPU-minutes."]}}